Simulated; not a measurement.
{"title": "HF splitting its H–F bond over YF and O, with a second HF as the proton's relay, on fluorinated bixbyite Y₂O₃(111), with 3.1 bridging F per nm², at site 2", "sort": "a cation's further halogenation", "process": "chemical etching, by neutral molecules or atoms in a vacuum, with no ions, light or solvent", "equation": "*YF + *O + HF(g) + HF(g) → *YF–F + *O–H + HF(g)", "notation": "A star marks an atom that is bound to the rest of the solid, a dot a dangling bond, and (g) one molecule or atom in the gas. A cation is written with every halogen that touches it, shared ones included, and without its other anions, so that isn't its valence.", "surface": "fluorinated bixbyite Y₂O₃(111), with 3.1 bridging F per nm².", "molecules": ["HF, hydrogen fluoride"], "series": [{"series": "A molecule parts over two of the surface's atoms (the etchant: HF; the surface: fluorinated bixbyite Y₂O₃(111), with 3.1 bridging F per nm²; the site: 2; the cation's halogens: F; the atoms to which its halves are drawn: Y and O)", "what_changes": "the proton's relay", "here": "HF"}, {"series": "A molecule parts over two of the surface's atoms (the etchant: HF; the proton's relay: HF; the cation's halogens: F; the atoms to which its halves are drawn: a cation and O)", "what_changes": "the surface and its site", "here": "fluorinated bixbyite Y₂O₃(111), with 3.1 bridging F per nm²; site 2, Y and O"}], "method": {"slab": "The slab was cut from the bulk crystal, with 3 trilayers, of which the lowest is held. Some of the top layer's O were each exchanged for two F, at places that were sought with the learned potential PET-MAD and ranked in r²SCAN+rVV10. Its back has the same ending, which is held too. For this record DFT relaxed all but the 43 held atoms of the slab's 126 (Y₄₈O₆₆F₁₂), in a periodic cell of 14.97 by 14.97 Å at 120° (1.94 nm²) that is 25 Å high. The cell's sides and the held atoms' places were set beforehand, with our DFT code, another plane-wave PAW code.", "dft": "Plane-wave PAW DFT in VASP 6.6.1, with a cutoff of 500 eV, the Γ point alone, Gaussian smearing of 0.01 eV and a dipole correction. Each gas is one molecule in a box, at the same cutoff. The PAW datasets are VASP's F_GW_new, H_GW, O_GW_new and Y_sv, whose projectors are applied in real space on slabs. Structures were converged on r²SCAN+rVV10's own forces, to 0.03 eV/Å unless a doubt says otherwise, by our optimiser, in which a learned potential only chooses the next point. Each energy is then a single point from a fresh start, with its total moment held at a whole number. Where a closed shell on a slab had orbitals that polarise easily, or a narrow gap, a start with opposed moments was tried too, and a triplet if that won, if the gap was narrow or, in r²SCAN+rVV10, if one atom had filled and empty levels close together. A molecule with a small gap was tried at other total moments. Other methods began from r²SCAN+rVV10's moments, and on a slab kept an open shell's total. The lowest state is given, and that search can miss a lower one. The values in HSE06-D3(BJ), rev-vdW-DF2 and RPBE are such single points on r²SCAN+rVV10's structures, and not those methods' own minima or saddles. RPBE has no dispersion term, so can put a state that dispersion binds, as it does a large adsorbed molecule, far too high. Short launches in RPBE start each run, seed its spins, and print the charges of r²SCAN+rVV10's orbitals, which they then hold still. Their energies and forces, of which VASP can warn, aren't used. HSE06's exact exchange is on VASP's coarser grid (PRECFOCK = Fast), which by an estimate puts about 1% of such cases off by 0.02 to 0.05 eV, or over 10% of a small value.", "search": "Paths were searched with the potential PET-MAD (PET-MAD-S 1.6, learned from r²SCAN without spin), with D3(BJ) added. From 5 choices of reacting atoms it relaxed 174 poses with the bonds half made, tried to climb from 26 of them to saddles, and drove the bonds from 16 other starts, and found 25 paths, repeats included. One of the lowest paths was then tried in DFT. A lower path, or another reaction altogether, may exist. Any barrier between the gas and the path's start wasn't searched for in DFT. Beside those counts, a second search from 33 new starts, with another learned potential, offered DFT one further path. The lowest product was also sought by a second search, from new starts.", "zero_point_terms": "They are harmonic, from the vibrations of 13 atoms at and around the reacting bonds, with all the others held. DFT's are from central differences of 0.03 Å, which soften the turning of an X–H, so that a free H₂'s or HF's reads up to about 200i cm⁻¹. "}, "known_errors": ["This sort of step hasn't been checked against measurements. Where 17 saddles from the same search were set against experiments, mostly for small molecules on silicon and metals, r²SCAN+rVV10's energy from the gas was off by 0.38 eV on average (70% of their mean size), and too low in 16. These checks, and any counts of repeated searches, are from calculations in our DFT code, another code. The quickest 26 of 28 steps that were searched afresh in both codes had the same sort of outcome, though in one a search found only a part of the path. Their r²SCAN+rVV10 barriers and other energies differed by a mean 0.018 eV (under 2%), and by at most 0.05 eV but for two reaction energies (0.13 and 0.28 eV), whose searches probably found different products. The other 2 weren't compared.", "In a random 44 steps with a whole barrier, a harder search from another seed moved that by a mean 0.04 eV (3%), and lowered no highest saddle by over 0.05 eV, but in two it found only a barrier 0.3 or 0.5 eV (5 or 48%) higher. Of eight with a partial or stray path, it lowered one by 1.05 eV (75% of those barriers' mean). Of 11 with no barrier, it gave a saddle in one. ", "Energies are electronic ones, extrapolated to no smearing, with no zero-point, thermal or entropy terms and no spin–orbit coupling. They hold for this slab and coverage, and the slab's size wasn't varied for this case."], "reacting_bonds": {"mechanism_searched": "The molecule's F goes to Y. Its H goes to O. The proton goes by way of a second HF, which takes it and gives up one of its own.", "site_and_mechanism": "over two bonded atoms", "bonds_to_form": ["Y103–F127", "F129–H128", "O116–H130"], "bonds_to_break": ["F127–H128", "F129–H130"], "bonds_free_to_break_or_stay": ["Y103–O116"]}, "outcome": "No barrier was found along this path. DFT followed it downhill to the reacted state. It starts 0.61 eV below the reactants apart, with the gas's nearest atom 2.4 Å from one of the surface's. The step's largest rise is from the path's end to the products apart.", "values": [{"quantity": "barrier from the path's start to its end", "definition": "No saddle was found, in r²SCAN+rVV10. The other methods didn't test that.", "eV": {"r²SCAN+rVV10": 0.0}}, {"quantity": "largest rise", "definition": "Each method's own largest rise from one state to a later one, between the reactants and the products, among the states that it calculated. In r²SCAN+rVV10 it's from the path's end to the products apart.", "eV": {"r²SCAN+rVV10": 0.77, "HSE06-D3(BJ)": 0.73, "rev-vdW-DF2": 0.71, "RPBE": 0.51}, "agreement": "The slab's 3 methods with dispersion span 0.06 eV, or 8% of r²SCAN+rVV10's value.", "zero_point_term_to_add_eV": {"r²SCAN+rVV10": -0.07}}, {"quantity": "reaction energy", "definition": "The energy of the products apart less that of the reactants apart. It's negative where the step releases energy. The surface after was relaxed from this path's end, and may not be in its lowest form.", "eV": {"r²SCAN+rVV10": -1.59, "HSE06-D3(BJ)": -1.53, "rev-vdW-DF2": -1.4, "RPBE": -1.03}, "agreement": "The slab's 3 methods with dispersion agree on the sign, and span 0.19 eV, or 12% of r²SCAN+rVV10's value. RPBE, without dispersion, has the same sign as r²SCAN+rVV10.", "zero_point_term_to_add_eV": {"r²SCAN+rVV10": 0.1}}, {"quantity": "reaction energy to the lowest product found", "definition": "The same equation's energy, to the lowest product of a separate search over sites and conformers, which a learned potential proposed and DFT relaxed. No path to that product was calculated. This case's series take this value. Its route or site: over two bonded atoms. In it Y103 is bonded to O112, O93, O89, O80, F124, F127 and O116; O116 is bonded to H130, Y107, Y108 and Y103; F127 is bonded to Y108, Y103 and Y109; H130 is bonded to O116.", "eV": {"r²SCAN+rVV10": -1.73, "HSE06-D3(BJ)": -1.57, "rev-vdW-DF2": -1.49, "RPBE": -1.01}, "agreement": "The slab's 3 methods with dispersion agree on the sign, and span 0.24 eV, or 14% of r²SCAN+rVV10's value. RPBE, without dispersion, has the same sign as r²SCAN+rVV10."}, {"quantity": "reaction energy before anything leaves", "definition": "The energy of the path's end less that of the reactants apart.", "eV": {"r²SCAN+rVV10": -2.36, "HSE06-D3(BJ)": -2.26, "rev-vdW-DF2": -2.11, "RPBE": -1.54}, "agreement": "The slab's 3 methods with dispersion agree on the sign, and span 0.25 eV, or 11% of r²SCAN+rVV10's value. RPBE, without dispersion, has the same sign as r²SCAN+rVV10.", "zero_point_term_to_add_eV": {"r²SCAN+rVV10": 0.17}}, {"quantity": "desorption energy of what leaves", "definition": "The energy of the products apart less that of the path's end. It includes the surface's relaxation afterwards, and no barrier to it was searched for.", "eV": {"r²SCAN+rVV10": 0.77, "HSE06-D3(BJ)": 0.73, "rev-vdW-DF2": 0.71, "RPBE": 0.51}, "agreement": "The slab's 3 methods with dispersion agree on the sign, and span 0.06 eV, or 8% of r²SCAN+rVV10's value. RPBE, without dispersion, has the same sign as r²SCAN+rVV10.", "zero_point_term_to_add_eV": {"r²SCAN+rVV10": -0.07}}], "states": {"about": "All of these are r²SCAN+rVV10's, unless a key names another method. An atom's number is its place in the cell, and a bonded neighbour is any atom within about 1.3 times the sum of the covalent radii, which at a saddle can be a mere contact. Energies count from the surface before the step, with any arriving gas far away. Stiff vibrations are the harmonic ones above 1300 cm⁻¹, of the atoms around the reacting bonds alone. A slab's gap and edges are those of the whole thin slab at its k-points, surface states and underside included, so they aren't the material's own. Where a molecule has no bound empty level, its LUMO is a state of its box. The dipole is the whole cell's, and is positive where its positive end is on top. Bader's charges are from VASP's smooth valence density, in basins that critic2 found, and in tests lay up to 0.23 e from those of our DFT code (about 6% of Si's, and 10% of H's). ", "in_order": [{"state": "the surface before the step", "is": "a minimum", "lengths_Å": {"Y103–O116": 2.3}, "bonded_neighbours_Å": {"Y103": "O112 2.21, O80 2.27, O116 2.30, O89 2.32, O93 2.34, F124 2.40", "O116": "Y108 2.21, Y107 2.24, Y103 2.30"}, "bader_charges_e": {"Y103": 2.24, "O116": -1.47}, "gap_eV": {"r²SCAN+rVV10": 4.25, "HSE06-D3(BJ)": 5.15}, "band_edges_from_the_vacuum_eV": {"r²SCAN+rVV10": {"highest_filled": -6.08, "lowest_empty": -1.84}, "HSE06-D3(BJ)": {"highest_filled": -6.79, "lowest_empty": -1.63}}, "dipole_e_Å": 0.04}, {"state": "the first arriving gas", "is": "a molecule of HF", "lengths_Å": {"F127–H128": 0.92}, "stiff_vibrations_per_cm": [4055], "bonded_neighbours_Å": {"F127": "H128 0.92", "H128": "F127 0.92"}, "bader_charges_e": {"F127": -0.77, "H128": 0.77}, "homo_lumo_gap_eV": {"r²SCAN+rVV10": 9.72, "HSE06-D3(BJ)": 10.73}}, {"state": "the second arriving gas", "is": "a molecule of HF", "lengths_Å": {"F129–H130": 0.92}, "stiff_vibrations_per_cm": [4055], "bonded_neighbours_Å": {"F129": "H130 0.92", "H130": "F129 0.92"}, "bader_charges_e": {"F129": -0.77, "H130": 0.77}, "homo_lumo_gap_eV": {"r²SCAN+rVV10": 9.72, "HSE06-D3(BJ)": 10.73}}, {"state": "the path's start", "is": "no minimum, but the point from which DFT's free relaxation began, as the potential's search placed it", "energy_eV": -0.61, "lengths_Å": {"Y103–F127": 4.45, "F129–H128": 1.76, "O116–H130": 2.36, "F127–H128": 0.93, "F129–H130": 0.94, "Y103–O116": 2.37}}, {"state": "the path's end", "is": "a minimum", "energy_eV": -2.36, "lengths_Å": {"Y103–F127": 2.18, "F129–H128": 1.02, "O116–H130": 0.99, "F127–H128": 1.31, "F129–H130": 1.65, "Y103–O116": 2.64}, "stiff_vibrations_per_cm": [2312, 3348], "bonded_neighbours_Å": {"Y103": "F127 2.18, F124 2.50, O112 2.20, O93 2.25, O89 2.33, O80 2.43, O116 2.64", "O116": "H130 0.99, Y108 2.30, Y107 2.33, Y103 2.64", "F127": "Y103 2.18", "H128": "F129 1.02", "F129": "H128 1.02", "H130": "O116 0.99"}, "bader_charges_e": {"Y103": 2.27, "O116": -1.47, "F127": -0.8, "H128": 0.76, "F129": -0.81, "H130": 0.69}, "gap_eV": {"r²SCAN+rVV10": 4.28, "HSE06-D3(BJ)": 5.2}, "dipole_e_Å": -0.47}, {"state": "the surface after the step", "is": "a minimum", "lengths_Å": {"Y103–F127": 2.16, "O116–H130": 1.0, "Y103–O116": 2.83}, "stiff_vibrations_per_cm": [3122], "bonded_neighbours_Å": {"Y103": "F127 2.16, F124 2.48, O112 2.21, O93 2.24, O89 2.32, O80 2.40, O116 2.83", "O116": "H130 1.00, Y107 2.25, Y108 2.27, Y103 2.83", "F127": "Y103 2.16", "H130": "O116 1.00"}, "bader_charges_e": {"Y103": 2.26, "O116": -1.46, "F127": -0.81, "H130": 0.67}, "gap_eV": {"r²SCAN+rVV10": 4.28, "HSE06-D3(BJ)": 5.19}, "band_edges_from_the_vacuum_eV": {"r²SCAN+rVV10": {"highest_filled": -6.33, "lowest_empty": -2.05}, "HSE06-D3(BJ)": {"highest_filled": -7.04, "lowest_empty": -1.84}}, "dipole_e_Å": -0.22}, {"state": "the leaving gas", "is": "a molecule of HF", "lengths_Å": {"F129–H128": 0.92}, "stiff_vibrations_per_cm": [4049], "bonded_neighbours_Å": {"H128": "F129 0.92", "F129": "H128 0.92"}, "bader_charges_e": {"H128": 0.76, "F129": -0.76}, "homo_lumo_gap_eV": {"r²SCAN+rVV10": 9.72, "HSE06-D3(BJ)": 10.72}}]}, "structures": {"about": "Positions in Å of the reacting groups and the atoms that hold them, with the vacuum along +z. The minima and saddles are r²SCAN+rVV10's. The slab is periodic in its plane, so two bonded atoms may be printed a cell apart.", "the path's start": "O80 -0.28 13.02 11.21; O89 2.04 13.81 12.61; O93 0.20 10.63 12.85; Y103 0.10 12.86 13.44; Y107 -2.03 16.27 13.57; Y108 1.87 16.01 13.58; O112 -1.95 12.16 13.82; O116 -0.12 15.12 14.15; F124 2.04 11.92 14.54; F127 -0.46 11.84 17.73; H128 -0.42 12.77 17.71; F129 -0.32 14.50 17.38; H130 -0.30 14.73 16.47", "the path's end": "O80 -0.28 13.01 11.21; O89 2.00 13.81 12.70; O93 0.18 10.61 12.87; Y103 0.13 12.74 13.58; Y107 -2.16 16.38 13.51; Y108 1.98 16.06 13.56; O112 -1.97 12.14 13.77; O116 -0.15 15.32 14.04; F124 2.21 11.67 14.46; F127 0.23 13.07 15.74; H128 -0.31 14.10 16.35; F129 -0.67 15.02 16.60; H130 -0.29 15.26 15.01"}, "run_times": ["search for the step's paths with the learned potential PET-MAD and D3(BJ) (130 atoms): 4,318 s on 16 vCPUs (AMD EPYC).", "starts for a second search with the learned potential PET-MAD and D3(BJ) (130 atoms): 440 s on 8 vCPUs (AMD EPYC).", "searches for saddles and their ends with a learned potential, and not DFT (130 atoms): 290 s on one shared H100.", "single points on a second search's paths with the learned potential PET-MAD and D3(BJ) (130 atoms): 161 s on 4 vCPUs (AMD EPYC).", "r²SCAN+rVV10 relaxation in VASP, with the learned potential PET-MAD choosing the steps, 9 runs (126 to 130 atoms): 936 to 2,582 s each on 32 vCPUs (AMD EPYC, Intel Xeon).", "r²SCAN+rVV10 single point in VASP, after a rough start in RPBE, 11 runs (126 to 130 atoms): 413 to 844 s each on 32 vCPUs (AMD EPYC, Intel Xeon).", "r²SCAN+rVV10 relaxation of a molecule in VASP, with the learned potential PET-MAD choosing the steps, 2 runs (2 atoms): 53 to 112 s each on 8 vCPUs (AMD EPYC, Intel Xeon).", "r²SCAN+rVV10 single point of a molecule in VASP, after a rough start in RPBE, 2 runs (2 atoms): 78 to 94 s each on 8 vCPUs (AMD EPYC, Intel Xeon).", "r²SCAN+rVV10 search for saddles and their ends in VASP, with the learned potential PET-MAD choosing the steps (130 atoms): 2,217 s on 32 vCPUs (Intel Xeon).", "search for the lowest product with the learned potential PET-MAD and D3(BJ), 2 runs (128 to 130 atoms): 347 to 376 s each on 16 vCPUs (AMD EPYC).", "first guesses at the step's saddles with the learned potential PET-MAD and D3(BJ) (128 atoms): 201 s on 16 vCPUs (Intel Xeon).", "relaxations with a learned potential, and not DFT (128 atoms): 38 s on one shared H100.", "checks of the proposed structures with the learned potential PET-MAD and D3(BJ) (128 atoms): 35 s on 8 vCPUs (Intel Xeon).", "rev-vdW-DF2 single point in VASP, after a rough start in RPBE, 4 runs (126 to 130 atoms): 466 to 672 s each on 16 vCPUs (AMD EPYC, Intel Xeon).", "RPBE single point in VASP, after a rough start in RPBE, 4 runs (126 to 130 atoms): 348 to 584 s each on 16 vCPUs (AMD EPYC, Intel Xeon).", "HSE06-D3(BJ) single point in VASP, after a rough start in RPBE, 4 runs (126 to 130 atoms): 1,776 to 2,356 s each on 32 vCPUs (AMD EPYC, Intel Xeon).", "rev-vdW-DF2 single point of a molecule in VASP, after a rough start in RPBE, 2 runs (2 atoms): 34 to 42 s each on 8 vCPUs (AMD EPYC, Intel Xeon).", "RPBE single point of a molecule in VASP, after a rough start in RPBE, 2 runs (2 atoms): 20 to 22 s each on 8 vCPUs (AMD EPYC, Intel Xeon).", "HSE06-D3(BJ) single point of a molecule in VASP, after a rough start in RPBE, 2 runs (2 atoms): 28 to 30 s each on 8 vCPUs (AMD EPYC, Intel Xeon).", "r²SCAN+rVV10 force constants by finite differences in VASP, 3 runs (126 to 130 atoms): 14,185 to 20,943 s each on 32 vCPUs (AMD EPYC, Intel Xeon).", "r²SCAN+rVV10 force constants by finite differences in VASP, 2 runs (2 atoms): 263 to 396 s each on 8 vCPUs (AMD EPYC, Intel Xeon)."]}